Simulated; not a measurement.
{"formula": "NaCdPO4", "space_group": "Pnma", "property": "infrared spectrum", "method": {"name": "r²SCAN, from the harmonic vibrations at Γ and the Born charges", "program": "dft", "known_error": "In our tests of r²SCAN on 200 measured infrared and Raman lines of 41 crystals, half of the frequencies were within 1.6% and nine in ten within 7%, soft ones worst, but no intensity was compared with a measurement."}, "notes": ["By symmetry, the optical modes are 11Ag + 7B1g + 11B2g + 7B3g, seen in Raman spectra alone; 13B1u + 9B2u + 13B3u, seen in infrared spectra alone; and 10Au, seen in neither.", "Only a few kinds of bond are examined in naming a mode's motion, so it may also stretch others.", "The lines are at their harmonic, transverse frequencies. Stability away from Γ wasn't calculated. Intensities are areas, averaged over directions and for a mole of the formula as it's written. A relative one has the largest as 100, and is null where symmetry forbids the line. Brackets give the direction of the field that is absorbed. Only the main shares of the kinetic energy are given.", "The remaining notes are on the crystal's structure and ground state.", "The gap in r²SCAN is typically 20 to 30% too narrow, by our tests."], "caution": "Some of these results are doubtful; see the notes after them.", "structure": {"cell": {"a": 10.859, "b": 6.512, "c": 5.042}, "sites": [["Na", "4a", 0, 0, 0], ["Cd", "4c", 0.2149, 0.25, 0.4824], ["P", "4c", 0.3975, 0.25, 0.9302], ["O", "4c", 0.0306, 0.25, 0.677], ["O", "4c", 0.3946, 0.25, 0.2339], ["O", "8d", 0.1698, 0.5615, 0.3064]], "relaxed_in": "r²SCAN", "starting_structure": "a measured one from the Crystallography Open Database"}, "values": {"infrared_active_lines": 35, "strongest_line_cm-1": 933, "its_intensity_km_per_mol": 920, "total_intensity_km_per_mol": 3787, "highest_polar_longitudinal_frequency_cm-1": 1131, "lines": [{"frequency_cm-1": 68, "symmetry": "Au", "relative_intensity": null, "raman_active": false, "kinetic_energy": "Cd 37%, Na 32%, O 21%"}, {"frequency_cm-1": 72, "symmetry": "B3g", "relative_intensity": null, "raman_active": true, "kinetic_energy": "Cd 80%"}, {"frequency_cm-1": 77, "symmetry": "Ag", "relative_intensity": null, "raman_active": true, "kinetic_energy": "Cd 77%, O 16%"}, {"frequency_cm-1": 103, "symmetry": "B2g", "relative_intensity": null, "raman_active": true, "kinetic_energy": "Cd 90%"}, {"frequency_cm-1": 105, "symmetry": "Ag", "relative_intensity": null, "raman_active": true, "kinetic_energy": "Cd 77%"}, {"frequency_cm-1": 108, "symmetry": "B1g", "relative_intensity": null, "raman_active": true, "kinetic_energy": "Cd 72%, O 19%"}, {"frequency_cm-1": 114, "symmetry": "B2u (∥ b)", "relative_intensity": 0, "raman_active": false, "kinetic_energy": "Na 63%, Cd 19%, O 17%"}, {"frequency_cm-1": 114, "symmetry": "Au", "relative_intensity": null, "raman_active": false, "kinetic_energy": "O 46%, Na 39%"}, {"frequency_cm-1": 117, "symmetry": "B1u (∥ c)", "relative_intensity": 0, "raman_active": false, "kinetic_energy": "Cd 82%"}, {"frequency_cm-1": 117, "symmetry": "B3u (∥ a)", "relative_intensity": 0, "raman_active": false, "kinetic_energy": "Cd 36%, O 29%, P 19%"}, {"frequency_cm-1": 121, "symmetry": "B3u (∥ a)", "relative_intensity": 0, "raman_active": false, "kinetic_energy": "Cd 63%, Na 18%"}, {"frequency_cm-1": 130, "symmetry": "B2g", "relative_intensity": null, "raman_active": true, "kinetic_energy": "Cd 61%, O 29%"}, {"frequency_cm-1": 136, "symmetry": "Au", "relative_intensity": null, "raman_active": false, "kinetic_energy": "Na 45%, Cd 37%, O 18%"}, {"frequency_cm-1": 140, "symmetry": "B1u (∥ c)", "relative_intensity": 3, "raman_active": false, "kinetic_energy": "Cd 33%, Na 29%, O 26%"}, {"frequency_cm-1": 143, "symmetry": "B1g", "relative_intensity": null, "raman_active": true, "kinetic_energy": "O 87%", "motion": "turns PO₄ groups"}, {"frequency_cm-1": 144, "symmetry": "B2u (∥ b)", "relative_intensity": 5, "raman_active": false, "kinetic_energy": "Na 46%, O 27%, Cd 21%"}, {"frequency_cm-1": 149, "symmetry": "B3g", "relative_intensity": null, "raman_active": true, "kinetic_energy": "O 95%", "motion": "turns PO₄ groups"}, {"frequency_cm-1": 158, "symmetry": "B1u (∥ c)", "relative_intensity": 0, "raman_active": false, "kinetic_energy": "Na 72%"}, {"frequency_cm-1": 174, "symmetry": "B3u (∥ a)", "relative_intensity": 5, "raman_active": false, "kinetic_energy": "Na 89%"}, {"frequency_cm-1": 174, "symmetry": "Ag", "relative_intensity": null, "raman_active": true, "kinetic_energy": "O 58%, Cd 23%, P 19%", "motion": "shifts PO₄ groups"}, {"frequency_cm-1": 174, "symmetry": "B2u (∥ b)", "relative_intensity": 5, "raman_active": false, "kinetic_energy": "Na 80%, O 15%"}, {"frequency_cm-1": 179, "symmetry": "Au", "relative_intensity": null, "raman_active": false, "kinetic_energy": "Na 62%, O 24%"}, {"frequency_cm-1": 189, "symmetry": "B3g", "relative_intensity": null, "raman_active": true, "kinetic_energy": "O 69%, P 24%", "motion": "shifts PO₄ groups"}, {"frequency_cm-1": 189, "symmetry": "B2g", "relative_intensity": null, "raman_active": true, "kinetic_energy": "O 61%, P 24%, Cd 16%", "motion": "shifts PO₄ groups"}, {"frequency_cm-1": 201, "symmetry": "Au", "relative_intensity": null, "raman_active": false, "kinetic_energy": "O 55%, Na 44%"}, {"frequency_cm-1": 201, "symmetry": "B2u (∥ b)", "relative_intensity": 1, "raman_active": false, "kinetic_energy": "O 78%, Na 19%", "motion": "turns PO₄ groups"}, {"frequency_cm-1": 205, "symmetry": "B1g", "relative_intensity": null, "raman_active": true, "kinetic_energy": "O 76%, P 22%", "motion": "shifts PO₄ groups"}, {"frequency_cm-1": 209, "symmetry": "B3u (∥ a)", "relative_intensity": 9, "raman_active": false, "kinetic_energy": "Cd 37%, Na 32%, O 24%"}, {"frequency_cm-1": 211, "symmetry": "B1u (∥ c)", "relative_intensity": 5, "raman_active": false, "kinetic_energy": "Na 66%, O 19%"}, {"frequency_cm-1": 228, "symmetry": "Ag", "relative_intensity": null, "raman_active": true, "kinetic_energy": "O 62%, P 22%, Cd 17%", "motion": "shifts PO₄ groups"}, {"frequency_cm-1": 233, "symmetry": "B1u (∥ c)", "relative_intensity": 7, "raman_active": false, "kinetic_energy": "O 56%, Na 23%, P 16%"}, {"frequency_cm-1": 233, "symmetry": "B3u (∥ a)", "relative_intensity": 11, "raman_active": false, "kinetic_energy": "Na 49%, O 29%"}, {"frequency_cm-1": 246, "symmetry": "B2g", "relative_intensity": null, "raman_active": true, "kinetic_energy": "O 52%, P 27%, Cd 21%", "motion": "shifts PO₄ groups"}, {"frequency_cm-1": 251, "symmetry": "Au", "relative_intensity": null, "raman_active": false, "kinetic_energy": "O 85%", "motion": "turns PO₄ groups"}, {"frequency_cm-1": 257, "symmetry": "B1g", "relative_intensity": null, "raman_active": true, "kinetic_energy": "O 80%", "motion": "turns PO₄ groups"}, {"frequency_cm-1": 259, "symmetry": "Ag", "relative_intensity": null, "raman_active": true, "kinetic_energy": "O 85%", "motion": "turns PO₄ groups"}, {"frequency_cm-1": 267, "symmetry": "B3u (∥ a)", "relative_intensity": 1, "raman_active": false, "kinetic_energy": "O 90%", "motion": "turns PO₄ groups"}, {"frequency_cm-1": 274, "symmetry": "B2u (∥ b)", "relative_intensity": 3, "raman_active": false, "kinetic_energy": "Na 60%, O 39%"}, {"frequency_cm-1": 281, "symmetry": "B2g", "relative_intensity": null, "raman_active": true, "kinetic_energy": "O 84%", "motion": "turns PO₄ groups"}, {"frequency_cm-1": 281, "symmetry": "B1u (∥ c)", "relative_intensity": 4, "raman_active": false, "kinetic_energy": "O 64%"}, {"frequency_cm-1": 286, "symmetry": "Au", "relative_intensity": null, "raman_active": false, "kinetic_energy": "Na 71%, O 21%"}, {"frequency_cm-1": 295, "symmetry": "B3g", "relative_intensity": null, "raman_active": true, "kinetic_energy": "O 85%", "motion": "turns PO₄ groups"}, {"frequency_cm-1": 299, "symmetry": "B2u (∥ b)", "relative_intensity": 11, "raman_active": false, "kinetic_energy": "O 66%, Na 22%", "motion": "stretches Cd–O"}, {"frequency_cm-1": 310, "symmetry": "B3u (∥ a)", "relative_intensity": 0, "raman_active": false, "kinetic_energy": "Na 76%, O 21%"}, {"frequency_cm-1": 314, "symmetry": "B1u (∥ c)", "relative_intensity": 9, "raman_active": false, "kinetic_energy": "Na 80%, O 17%"}, {"frequency_cm-1": 394, "symmetry": "B1g", "relative_intensity": null, "raman_active": true, "kinetic_energy": "O 100%", "motion": "bends PO₄ groups"}, {"frequency_cm-1": 406, "symmetry": "B3g", "relative_intensity": null, "raman_active": true, "kinetic_energy": "O 99%", "motion": "bends PO₄ groups"}, {"frequency_cm-1": 412, "symmetry": "Au", "relative_intensity": null, "raman_active": false, "kinetic_energy": "O 98%", "motion": "bends PO₄ groups"}, {"frequency_cm-1": 421, "symmetry": "B2u (∥ b)", "relative_intensity": 0, "raman_active": false, "kinetic_energy": "O 97%", "motion": "bends PO₄ groups"}, {"frequency_cm-1": 450, "symmetry": "Ag", "relative_intensity": null, "raman_active": true, "kinetic_energy": "O 99%", "motion": "bends PO₄ groups"}, {"frequency_cm-1": 451, "symmetry": "B2g", "relative_intensity": null, "raman_active": true, "kinetic_energy": "O 99%", "motion": "bends PO₄ groups"}, {"frequency_cm-1": 472, "symmetry": "B1u (∥ c)", "relative_intensity": 1, "raman_active": false, "kinetic_energy": "O 99%", "motion": "bends PO₄ groups"}, {"frequency_cm-1": 484, "symmetry": "B3u (∥ a)", "relative_intensity": 0, "raman_active": false, "kinetic_energy": "O 98%", "motion": "bends PO₄ groups"}, {"frequency_cm-1": 529, "symmetry": "Au", "relative_intensity": null, "raman_active": false, "kinetic_energy": "O 75%, P 24%", "motion": "bends PO₄ groups"}, {"frequency_cm-1": 530, "symmetry": "B2u (∥ b)", "relative_intensity": 13, "raman_active": false, "kinetic_energy": "O 74%, P 25%", "motion": "bends PO₄ groups"}, {"frequency_cm-1": 555, "symmetry": "B3u (∥ a)", "relative_intensity": 10, "raman_active": false, "kinetic_energy": "O 71%, P 28%", "motion": "bends PO₄ groups"}, {"frequency_cm-1": 559, "symmetry": "B1u (∥ c)", "relative_intensity": 0, "raman_active": false, "kinetic_energy": "O 78%, P 20%", "motion": "bends PO₄ groups"}, {"frequency_cm-1": 561, "symmetry": "B3g", "relative_intensity": null, "raman_active": true, "kinetic_energy": "O 80%, P 20%", "motion": "bends PO₄ groups"}, {"frequency_cm-1": 561, "symmetry": "B1g", "relative_intensity": null, "raman_active": true, "kinetic_energy": "O 81%, P 19%", "motion": "bends PO₄ groups"}, {"frequency_cm-1": 562, "symmetry": "Ag", "relative_intensity": null, "raman_active": true, "kinetic_energy": "O 76%, P 24%", "motion": "bends PO₄ groups"}, {"frequency_cm-1": 574, "symmetry": "B2g", "relative_intensity": null, "raman_active": true, "kinetic_energy": "O 78%, P 21%", "motion": "bends PO₄ groups"}, {"frequency_cm-1": 600, "symmetry": "B1u (∥ c)", "relative_intensity": 15, "raman_active": false, "kinetic_energy": "O 77%, P 23%", "motion": "bends PO₄ groups"}, {"frequency_cm-1": 604, "symmetry": "Ag", "relative_intensity": null, "raman_active": true, "kinetic_energy": "O 77%, P 23%", "motion": "bends PO₄ groups"}, {"frequency_cm-1": 606, "symmetry": "B3u (∥ a)", "relative_intensity": 4, "raman_active": false, "kinetic_energy": "O 76%, P 23%", "motion": "bends PO₄ groups"}, {"frequency_cm-1": 613, "symmetry": "B2g", "relative_intensity": null, "raman_active": true, "kinetic_energy": "O 79%, P 21%", "motion": "bends PO₄ groups"}, {"frequency_cm-1": 928, "symmetry": "B3u (∥ a)", "relative_intensity": 2, "raman_active": false, "kinetic_energy": "O 99%", "motion": "stretches P–O symmetrically"}, {"frequency_cm-1": 930, "symmetry": "B1u (∥ c)", "relative_intensity": 0, "raman_active": false, "kinetic_energy": "O 99%", "motion": "stretches P–O symmetrically"}, {"frequency_cm-1": 933, "symmetry": "B2u (∥ b)", "relative_intensity": 100, "raman_active": false, "kinetic_energy": "O 58%, P 42%", "motion": "stretches P–O antisymmetrically"}, {"frequency_cm-1": 935, "symmetry": "B2g", "relative_intensity": null, "raman_active": true, "kinetic_energy": "O 99%", "motion": "stretches P–O symmetrically"}, {"frequency_cm-1": 936, "symmetry": "Ag", "relative_intensity": null, "raman_active": true, "kinetic_energy": "O 99%", "motion": "stretches P–O symmetrically"}, {"frequency_cm-1": 939, "symmetry": "B3g", "relative_intensity": null, "raman_active": true, "kinetic_energy": "O 57%, P 43%", "motion": "stretches P–O antisymmetrically"}, {"frequency_cm-1": 973, "symmetry": "Au", "relative_intensity": null, "raman_active": false, "kinetic_energy": "O 58%, P 42%", "motion": "stretches P–O antisymmetrically"}, {"frequency_cm-1": 980, "symmetry": "B1g", "relative_intensity": null, "raman_active": true, "kinetic_energy": "O 57%, P 43%", "motion": "stretches P–O antisymmetrically"}, {"frequency_cm-1": 991, "symmetry": "Ag", "relative_intensity": null, "raman_active": true, "kinetic_energy": "O 58%, P 42%", "motion": "stretches P–O antisymmetrically"}, {"frequency_cm-1": 1007, "symmetry": "B2g", "relative_intensity": null, "raman_active": true, "kinetic_energy": "O 57%, P 43%", "motion": "stretches P–O antisymmetrically"}, {"frequency_cm-1": 1015, "symmetry": "B3u (∥ a)", "relative_intensity": 96, "raman_active": false, "kinetic_energy": "O 60%, P 40%", "motion": "stretches P–O antisymmetrically"}, {"frequency_cm-1": 1036, "symmetry": "B1u (∥ c)", "relative_intensity": 81, "raman_active": false, "kinetic_energy": "O 57%, P 43%", "motion": "stretches P–O antisymmetrically"}, {"frequency_cm-1": 1043, "symmetry": "Ag", "relative_intensity": null, "raman_active": true, "kinetic_energy": "O 57%, P 43%", "motion": "stretches P–O antisymmetrically"}, {"frequency_cm-1": 1058, "symmetry": "B2g", "relative_intensity": null, "raman_active": true, "kinetic_energy": "O 57%, P 43%", "motion": "stretches P–O antisymmetrically"}, {"frequency_cm-1": 1064, "symmetry": "B3u (∥ a)", "relative_intensity": 4, "raman_active": false, "kinetic_energy": "O 55%, P 44%", "motion": "stretches P–O antisymmetrically"}, {"frequency_cm-1": 1112, "symmetry": "B1u (∥ c)", "relative_intensity": 4, "raman_active": false, "kinetic_energy": "O 58%, P 42%", "motion": "stretches P–O antisymmetrically"}]}, "ground_state": {"method": "r²SCAN", "program": "dft", "energy_above_hull_meV_per_atom": 0, "magnetic_order": "none"}, "notes_on_the_results": {"notes": ["The second strongest line, at 1015 cm⁻¹, is 96% as strong as the strongest, so a small error could make them change places.", "The Born charges, as means over directions and each element's atoms, are 1.07 for Na, 2.43 for Cd, 3.34 for P and −1.71 for O. A line's dipole needn't follow from the mean Born charges, since their principal values run from −2.66 to −1.10 for O.", "The remaining notes are on the crystal's structure and ground state.", "The crystal's relaxation began in space group Pna2_1 with 28 atoms in the primitive cell, and ended within 0.03 Å of the higher symmetry of space group Pnma."]}, "run_times": {"this_property": ["r²SCAN DFPT Γ-point phonons, permittivity and Born charges with their ground state (28 atoms, 36 k-points, further k-points of its own for the field's response): 2.2 min on 16 vCPUs (AMD EPYC)."]}}